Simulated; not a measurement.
{"formula": "BaFe2Se3", "space_group": "Pm", "property": "relaxed structure and formation energy", "method": {"name": "r²SCAN+rVV10", "program": "dft", "known_error": "On compounds with a large volume per atom in our tests, it missed measured formation enthalpies by 0.06 eV per atom and volumes by 1.7% on average."}, "notes": ["The hull is built from a list of measured and predicted phases of these elements, in the same method. Most of those were relaxed by a learned potential and then loosely by DFT, which in a few left the potential's cell as it was.", "In our tests the cohesive energies of 22 transition metals missed by 0.4 eV per atom on average, and a compound carries its elements' errors in proportion.", "A label such as Ba1 counts that element's sites, in the structure's order.", "The crystal's structure is within 0.1 Å of space group Amm2.", "The formation energy is relative to bcc Ba, ferromagnetic bcc Fe and trigonal Se.", "Its gap is called direct or indirect in the zone of the magnetic cell, which is twice as large as the crystal's primitive cell and folds its bands.", "r²SCAN's large moments can open a gap in a chalcogenide or pnictide of Fe, Co or Ni that is really a metal, as FeSe is, though a real gap may also be over twice as wide.", "r²SCAN+rVV10 can choose the wrong magnetic order, or give one to a crystal that really has none."], "values": {"formation_energy_eV_per_atom": -1.086, "energy_above_hull_meV_per_atom": 0, "cohesive_energy_eV_per_atom": 4.45, "band_gap_eV": 0.92, "gap_is_direct": false, "least_direct_gap_eV": 0.97, "density_g_per_cm3": 5.44, "volume_Å3_per_atom": 24.7, "magnetic_order": "antiferromagnetic", "kind_of_order_is_decided_in_this_method": true, "net_moment_μB_per_formula_unit": 0.0, "dimensions_of_bonding": 3, "is_polar": true, "nearest_neighbours_Å": {"Fe–Se": 2.39, "Ba–Se": 3.39}, "neighbours": {"Ba1": "10 Se (8 at 3.41 to 3.54 and 2 at 4.20 to 4.23 Å) and 8 Fe at 4.15 to 4.20 Å [2 more Se at 4.56 to 4.61 Å]", "Ba2": "10 Se (8 at 3.39 to 3.52 and 2 at 4.18 to 4.20 Å) and 8 Fe at 4.19 to 4.23 Å [2 more Se at 4.62 to 4.63 Å]", "Fe1 and Fe2": "4 Se at 2.39 to 2.48 Å and 3 Fe at 2.54 to 2.86 Å [FeSe₄ tetrahedron, angles 101 to 117°]", "Se1, Se2, Se4 and Se6": "2 Fe at 2.39 to 2.41 Å (64 to 73° apart) and 4 Ba (3 at 3.39 to 3.52 and 1 at 4.18 to 4.23 Å)", "Se3": "4 Fe at 2.48 Å and 2 Ba at 3.39 Å", "Se5": "4 Fe (2 at 2.43 and 2 at 2.44 Å) and 2 Ba at 3.54 Å"}, "lowest_mixture_of_other_formulas": [{"formula": "Ba3Fe3Se7", "space_group": "P6_3mc", "share_of_atoms": 0.722, "formation_energy_eV_per_atom": -1.348, "structure_is_from": "the Materials Project"}, {"formula": "FeSe", "space_group": "P4/nmm", "share_of_atoms": 0.222, "formation_energy_eV_per_atom": -0.382, "structure_is_from": "the Materials Project"}, {"formula": "Fe", "share_of_atoms": 0.056}], "energy_above_that_mixture_meV_per_atom": -27}, "measured": ["Measured on BaFe2Se3 (Pnma): band gap 0.25 eV (single crystal, 300 K, optical conductivity onset from reflectivity).", "Measured on BaFe2Se3 (Pnma): volume 24.50 Å³/atom (5 K, diffraction).", "Measured on BaFe2Se3 (Pnma): volume 25.21 Å³/atom (300 K, diffraction)."], "structure": {"cell": {"a": 7.552, "b": 5.398, "c": 7.56, "beta": 105.92}, "sites": [["Ba", "1a", 0, 0, 0], ["Ba", "1b", 0.3779, 0.5, 0.621], ["Fe", "2c", 0.5432, 0.2358, 0.1672], ["Fe", "2c", 0.8292, 0.2355, 0.4559], ["Se", "1a", 0.1032, 0, 0.4816], ["Se", "1a", 0.5225, 0, 0.8946], ["Se", "1a", 0.5454, 0, 0.449], ["Se", "1b", 0.279, 0.5, 0.1381], ["Se", "1b", 0.8097, 0.5, 0.1903], ["Se", "1b", 0.8562, 0.5, 0.7192]], "relaxed_in": "r²SCAN+rVV10", "before_relaxation": {"source": "a calculated one from the Materials Project", "space_group": "Cmcm", "cell": {"a": 9.134, "b": 12.07, "c": 5.464}, "sites": [["Ba", "4c", 0, 0.1858, 0.25], ["Fe", "8e", 0.3612, 0, 0], ["Se", "4c", 0, 0.6337, 0.25], ["Se", "8g", 0.2097, 0.8803, 0.25]]}}, "notes_on_the_results": {"notes": ["DFT reaches this structure both by itself and after a learned potential has taken the relaxation's first steps. No distortion of lower symmetry was looked for, except any that an order of spins or orbitals brings, so the crystal may be unstable against one.", "The crystal's relaxation began in space group Cmcm with 12 atoms in the primitive cell, and didn't keep that symmetry.", "Another structure of this formula, one from the Materials Project in space group Pmc2_1, lies 2 meV per atom below the crystal, which counts as a tie, and has nearly the same volume."]}, "run_times": {"relaxation_and_ground_state": ["r²SCAN+rVV10 single point, 3 runs (12 atoms): from 14 s (180 k-points, light settings) to 41 s (48 k-points, spin-polarised) on 4 vCPUs (AMD EPYC), summing to 95 s.", "r²SCAN+rVV10 single point, 28 runs (spin-polarised): from 16 s (12 atoms, 192 k-points, light settings) to 11 min (24 atoms, 128 k-points, light settings) on 16 vCPUs, summing to 41 min.", "r²SCAN+rVV10 relaxation, 8 runs: from 17 s (12 atoms, 144 k-points, 2 steps) to 5.3 min (24 atoms, 36 k-points, spin-polarised, 10 steps) on 16 vCPUs, summing to 22 min.", "r²SCAN+rVV10 single point with band energies, 2 runs (24 atoms, 64 k-points, spin-polarised): 2.7 min (bands at 43 k-points) and 12 min (bands at 93 k-points) on 16 vCPUs.", "Together these used 21 vCPU-hours."]}}